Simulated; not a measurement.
{"formula": "TaNi14Sn", "space_group": "P4/mmm", "property": "Bader charges", "method": {"name": "r²SCAN, with Bader's analysis of the density", "program": "our DFT code", "known_error": "In our tests on over 100 crystals, our DFT code's and VASP's mean charges of an element differed by 0.01 e in the median, and by about 0.3 e at most, in perchlorates, where our DFT code's match a calculation with all the electrons."}, "notes": ["Sites are numbered by element in the order of the structure's list, and are given only where an element's atoms differ by 0.05 e or more.", "A Bader charge is not an oxidation state: in a salt it's usually smaller, and in an alloy it also counts how the atoms share the space.", "Our own script averages the atoms' charges, and gives any maximum of the density on a bond between two like atoms of a non-metal or metalloid to those atoms.", "Electrons between the atoms, as in an electride, count as an atom's unless the density has a maximum there.", "The values leave out spin–orbit coupling.", "The remaining notes are on the crystal's structure and ground state.", "r²SCAN can give a metal moments that are too large, or that the real one lacks, and can choose the wrong order."], "caution": "The crystal's structure or ground state is in some doubt; see the notes after the results.", "values": {"mean_charges_e": {"Ta": 1.3, "Ni": -0.14, "Sn": 0.62}, "charges_of_unlike_sites_e": {"Ni1": 0.07, "Ni2": -0.01, "Ni3": 0.0, "Ni4": -0.34, "Ni5": -0.16}, "mean_basin_volumes_Å3": {"Ta": 12.6, "Ni": 11.1, "Sn": 14.2}}, "structure": {"cell": {"a": 5.073, "c": 7.104}, "sites": [["Ta", "1a", 0, 0, 0], ["Ni", "1b", 0, 0, 0.5], ["Ni", "1d", 0.5, 0.5, 0.5], ["Ni", "2e", 0, 0.5, 0.5], ["Ni", "2f", 0, 0.5, 0], ["Ni", "8r", 0.2472, 0.2472, 0.2634], ["Sn", "1c", 0.5, 0.5, 0]], "relaxed_in": "r²SCAN", "starting_structure": "a calculated one from the Alexandria database"}, "ground_state": {"method": "r²SCAN", "program": "our DFT code", "energy_above_hull_meV_per_atom": 54, "magnetic_order": "antiferromagnetic", "kind_of_order_is_decided_in_this_method": false}, "notes_on_the_results": {"notes": ["The remaining notes are on the crystal's structure and ground state.", "The magnetic order is undecided, since the lowest states are too close to rank with confidence."]}, "run_times": {"this_property": ["Our DFT code, r²SCAN single point with Bader charges (32 atoms, 588 k-points, spin-polarised): 4.3 min on 16 vCPUs (Intel Xeon)."]}}